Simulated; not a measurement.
{"formula": "Ba3MgRe2O9", "space_group": "P-3m1", "property": "magnetic ground state among collinear orders", "method": {"name": "r²SCAN", "program": "dft", "known_error": "On insulators without a U in our tests, it told rightly whether a magnet has a net moment or is an antiferromagnet in 124 of 135, missed measured ordered moments by 0.4 μB on average, and gave an order to 9 of 22 that really have none. Its competing phases and elements may have used any of our builds. Put on one zero, their energies agreed within 0.13 meV per atom in nine of ten, but about one magnetic run in fifty ended in another state."}, "notes": ["The moments are spins alone, and a site's is that within a sphere whose radius is about 0.4 of its atom's shortest bond. That holds only a third to three quarters of a 4d or 5d ion's spin.", "A label such as O1 counts that element's sites, in the structure's order.", "The values with spin–orbit coupling rest on a further run, with no atom moved and the spins started along c. All the others leave it out.", "The ground state's two gaps alone don't show whether spin–orbit coupling has inverted the bands.", "The magnetic orders were compared without spin–orbit coupling, which is strong on Re, and can change which is lowest."], "caution": "Some of these results are doubtful; see the notes after them.", "structure": {"cell": {"a": 5.712, "c": 7.004}, "sites": [["Ba", "1a", 0, 0, 0], ["Ba", "2d", "1/3", "2/3", 0.342], ["Mg", "1b", 0, 0, 0.5], ["Re", "2d", "1/3", "2/3", 0.8344], ["O", "3e", 0.5, 0, 0], ["O", "6i", 0.1731, 0.8269, 0.6769]], "relaxed_in": "r²SCAN", "starting_structure": "a calculated one, made by putting other elements into a structure from the Materials Project or the Crystallography Open Database and relaxing it with the learned potential PET-OMat"}, "values": {"magnetic_order": "antiferromagnetic", "kind_of_order_is_decided_in_this_method": true, "net_moment_μB_per_formula_unit": 0.0, "site_moments_μB": {"Re": [0.69, -0.69], "O1": [0.07, -0.07, 0.0], "O2": [0.09, -0.09, 0.04, -0.04]}, "with_spin_orbit": {"sizes_of_spin_moments_μB": {"Re": 0.65}}, "without_it_on_the_same_k_points": {"sizes_of_spin_moments_μB": {"Re": 0.69}}, "list_of_orders": [{"order": "spins opposed in 2/3 of the Re–Re pairs at 3.98 Å and 2/3 at 5.76 Å", "energy_meV_per_magnetic_atom": -42}, {"order": "spins opposed in all of the Re–Re pairs at 3.98 Å and none at 5.76 Å (0.5 μB on Re)", "energy_meV_per_magnetic_atom": -38}, {"order": "the ground state's order (spins opposed in 2/3 of the Re–Re pairs at 3.98 Å and 1/3 at 5.76 Å)", "energy_meV_per_magnetic_atom": -36}, {"order": "spins opposed in all of the Re–Re pairs at 3.98 Å and all at 5.76 Å (0.5 μB on Re)", "energy_meV_per_magnetic_atom": -22}, {"order": "no moments", "energy_meV_per_magnetic_atom": 0}]}, "ground_state": {"method": "r²SCAN", "program": "dft", "energy_above_hull_meV_per_atom": 10}, "notes_on_the_results": {"notes": ["By their coarse meshes of k-points, the list's energies can be several meV off.", "Spins are opposed in 2/3 of the Re–Re pairs at 4.03 Å and in 2/3 at 5.71 Å. The spins form (101) layers 1.4 to 2.7 Å apart, two up and two down. The pairs that O bridges at over 140° are Re–O–Re at 4.03 Å (180°), 2/3 opposed.", "This is the lowest state found from ten collinear starts. The list's distances and energies, per Re, are from rougher runs with fewer k-points, on the structure relaxed from parallel spins. With the two compared states relaxed and with the full k-points, this state lies 67 meV per Re below the state without moments. The order that is lowest in the list ends 4.9 meV per Re above this one. The list leaves out further states, from −16.4 up.", "In its magnetic order, a distortion strains the crystal by up to 1.6% and shifts atoms by up to 0.02 Å, which is averaged out in the structure that is given. Before that averaging, Re has 6 O at 1.90 to 2.04 Å.", "Without a U, the gap in r²SCAN of a compound with moments on an open d shell can be several times too narrow."]}}